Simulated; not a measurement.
{"formula": "BiB3O6", "space_group": "Pca2_1", "property": "large polarons", "method": {"name": "r²SCAN, by Fröhlich's model and Feynman's solution of it, from the band masses, the Born charges and the vibrations at Γ", "program": "dft", "known_error": "In our tests on six simple semiconductors and halides, the electrons' coupling lay within 20% of the value that follows from measurements in five (listed by Devreese, arXiv:cond-mat/0004497) and was half of it in CuCl (whose measured phonon we took from memory), and holes, edges of d or f bands and compounds of Pb, Bi or Po weren't tested."}, "notes": ["Spin–orbit coupling is left out. Where an edge is made of the levels of Bi, other than s levels, it can change that carrier's mass severalfold, and the other values change with the mass.", "Masses are in electron masses, at the polar phonons' energy from each band edge, and α is the Fröhlich coupling. The model leaves out short-range forces, which can trap a carrier whatever its α.", "Here k is in the reciprocal vectors of the cell that is given.", "The remaining notes are on the crystal's structure and ground state.", "With spin–orbit coupling a gap in r²SCAN is usually too narrow, so it needn't be nearer the real one than the gap without."], "caution": "Some of these results are doubtful; see the notes after them.", "structure": {"cell": {"a": 18.464, "b": 4.461, "c": 4.288}, "sites": [["Bi", "4a", 0.1622, 0.1548, 0], ["B", "4a", 0.0016, 0.8245, 0.0808], ["B", "4a", 0.0723, 0.6717, 0.5529], ["B", "4a", 0.2128, 0.634, 0.5298], ["O", "4a", 0.0181, 0.8722, 0.7263], ["O", "4a", 0.0602, 0.3617, 0.628], ["O", "4a", 0.0679, 0.7365, 0.2231], ["O", "4a", 0.1458, 0.7572, 0.6621], ["O", "4a", 0.2116, 0.3093, 0.5374], ["O", "4a", 0.2244, 0.7466, 0.2114]], "relaxed_in": "r²SCAN", "starting_structure": "a calculated one from the Materials Project"}, "values": {"electron_frohlich_coupling": 4.42, "electron_polaron_binding_meV": 277, "electron_polaron_mass_m_e": 6.5, "hole_frohlich_coupling": null, "hole_polaron_binding_meV": null, "hole_polaron_mass_m_e": null, "mean_longitudinal_polar_phonon_meV": 59}, "ground_state": {"method": "r²SCAN", "program": "dft", "energy_above_hull_meV_per_atom": 0, "magnetic_order": "none"}, "notes_on_the_results": {"notes": ["ε∞ is 4.15 and ε₀ is 20.0, and 1/ε∞ − 1/ε₀, as a mean over directions, is 0.190. The longitudinal polar modes that screen most lie between 19 and 158 meV. One mean stands for them only roughly.", "Electrons, at a point near k = (0, 0.06, 0): the conductivity mass is 2.0, and α uses ⟨√m⟩² = 1.9. Summed over the polar modes, α is 4.42, and with a mean phonon of 59 meV the length √(ħ/2mω) is 5.8 Å. The polaron is bound by 277 meV, and its mass is 6.5. So heavy a carrier, with so short a length, may really be a small polaron, which this model doesn't describe.", "Holes, at a point near k = (0, 0, 0.4): by our interpolation, one of their bands is flat, or curves the other way, in some direction, so no mass is given, and the model isn't applied.", "Each band within 0.12 eV of an edge is calculated out to 0.4 Å⁻¹ from it, and interpolated smoothly between the calculated directions. The conductivity mass is from the carriers' mean squared speed in those bands, by Boltzmann's weights. Their kT is set to two fifths of the phonons' energy, so that a parabolic band's current would be carried at that energy.", "For the coupling and the range of masses, a band is taken as a parabola in each direction, which understates α and the polaron's mass where it flattens further out. Where it doesn't reach the phonons' energy, the parabola is fitted where it comes nearest to that, and is rough. In the coupling, a split-off band counts by its Boltzmann factor at 300 K, or is left out if it's over 0.04 eV away and flat in some direction. A polaron's mass is the conductivity mass times the factor that Feynman's whole solution gives for the ellipsoid that best fits its band.", "The remaining notes are on the crystal's structure and ground state.", "Without spin–orbit coupling, a wide gap in r²SCAN of an oxide of Bi is typically within about 10% of the measured edge of absorption."]}, "run_times": {"this_property": ["r²SCAN DFPT Γ-point phonons, permittivity and Born charges with their ground state (40 atoms, 30 k-points, further k-points of its own for the field's response): 2.3 min on 16 vCPUs (AMD EPYC).", "r²SCAN single point with band energies, 4 runs (40 atoms, 30 k-points): from 14 s (bands at 14 k-points) to 55 s (bands at 105 k-points) on 16 vCPUs (AMD EPYC), summing to 2.1 min.", "r²SCAN single point with band energies, 2 runs (40 atoms, 30 k-points): 22 s (bands at 1 k-point) and 25 s (bands at 5 k-points) on 4 vCPUs (AMD EPYC).", "r²SCAN single point with band energies (40 atoms, 30 k-points, bands at 169 k-points): 1.8 min on 16 vCPUs (Intel Xeon).", "Together these used 1.7 vCPU-hours."]}}